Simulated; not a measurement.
{"formula": "VSbO2Br", "space_group": "P2_1/m", "property": "magnetic ground state among collinear orders", "method": {"name": "r²SCAN+U (U = 1 eV on V)", "program": "dft", "known_error": "On oxides and halides with a U in our tests, it told rightly whether a magnet has a net moment or is an antiferromagnet in 158 of 184, missed measured ordered moments by 0.3 μB on average, and gave an order to 10 of 11 that really have none. Its competing phases and elements may have used any of our builds. Put on one zero, their energies agreed within 0.13 meV per atom in nine of ten, but about one magnetic run in fifty ended in another state."}, "notes": ["The moments are spins alone, and a site's is that within a sphere whose radius is about 0.4 of its atom's shortest bond.", "The values with spin–orbit coupling rest on a further run, with no atom moved and the spins started along c. All the others leave it out.", "In our tests on oxides, the gap in r²SCAN with a U missed measured ones by 0.5 eV on average, and was about as often too wide as too narrow."], "caution": "Some of these results are doubtful; see the notes after them.", "structure": {"cell": {"a": 6.276, "b": 3.657, "c": 8.122, "beta": 106.79}, "sites": [["V", "2e", 0.1912, 0.25, 0.4747], ["Sb", "2e", 0.1551, 0.25, 0.8933], ["O", "2e", 0.982, 0.25, 0.6398], ["O", "2e", 1.0006, 0.25, 0.1015], ["Br", "2e", 0.5362, 0.25, 0.3235]], "relaxed_in": "r²SCAN+U (U = 1 eV on V)", "starting_structure": "a calculated one from the Open Quantum Materials Database"}, "values": {"magnetic_order": "antiferromagnetic", "kind_of_order_is_decided_in_this_method": true, "net_moment_μB_per_formula_unit": 0.0, "site_moments_μB": {"V": [2.25, -2.25]}, "with_spin_orbit": {"sizes_of_spin_moments_μB": {"V": 2.25}}, "without_it_on_the_same_k_points": {"sizes_of_spin_moments_μB": {"V": 2.25}}, "list_of_orders": [{"order": "the ground state's order (spins opposed in all of the V–V pairs at 3.22 Å, none at 4.18 Å, all at 6.36 Å and none at 7.55 Å)", "energy_meV_per_magnetic_atom": -24}, {"order": "spins opposed in all of the V–V pairs at 3.22 Å, none at 4.18 Å, all at 6.36 Å and all at 7.55 Å", "energy_meV_per_magnetic_atom": -24}, {"order": "spins opposed in all of the V–V pairs at 3.22 Å, all at 4.18 Å, none at 6.36 Å and all at 7.55 Å", "energy_meV_per_magnetic_atom": -18.3}, {"order": "spins opposed in all of the V–V pairs at 3.22 Å, all at 4.18 Å, none at 6.36 Å and none at 7.55 Å", "energy_meV_per_magnetic_atom": -18.1}, {"order": "parallel spins", "energy_meV_per_magnetic_atom": 0}]}, "ground_state": {"method": "r²SCAN+U", "program": "dft", "energy_above_hull_meV_per_atom": 196}, "notes_on_the_results": {"notes": ["By their coarse meshes of k-points, the list's energies can be several meV off.", "Spins are opposed in all of the V–V pairs at 3.14 Å and in none at 3.66 Å. The spins form (1 0 −1) layers 2.4 to 3.2 Å apart, two up and two down.", "This is the lowest state found from 11 collinear starts. The list's distances and energies, per V, are from rougher runs with fewer k-points, on the structure relaxed from parallel spins. With the two compared states relaxed and with the full k-points, this state lies 33 meV per V below parallel spins. The list leaves out further states, from −8.6 up."]}}